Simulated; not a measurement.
{"material": "amorphous Zr₀.₉Ba₀.₁O₁.₃₈N₀.₃₅ on GaN", "family": "amorphous insulators on GaN and silicon carbide", "design": {"channel": "GaN", "host": "Zr", "guest": "Ba", "share": 0.1, "nitrogen": 0.2}, "what": "one periodic stack of amorphous Zr₀.₉Ba₀.₁O₁.₃₈N₀.₃₅ and GaN(0001), with two interfaces", "formula": "Ba4Ga120Zr36H18N136O61", "method": "Quenched from the melt with the learned potential PET-MAD, and partly relaxed in r²SCAN with the channel's inner planes held. The barriers use this stack's line-up, HSE06 edges for the channel, and dielectric-dependent PBE0 edges for the vibrating glass. The channel is two mirrored halves, whose backs are capped with hydrogen and face each other across a gap.", "check_against_measurements": {"summary": "Barriers for holes were compared with 18 photoemission values from three groups, mostly of simple oxides on GaN. A change of insulator within one group's values was 0.63 eV off, against 1.03 eV for predicting no change, but among the metal oxides alone it was hardly better than predicting no change. Barriers for electrons failed the same check (1.6 eV off, no better than no change), and oxynitrides, the interface's own dipole and the other properties are unchecked.", "properties": {"barrier for holes": {"bar": "missed, with an error in a change of 0.63 eV, where 0.5 was allowed and predicting no change gives 1.03", "least_change_taken_as_resolved": "0.65 eV"}}, "failed": {"barrier for electrons": "an error in a change of 1.63 eV, against a bar of 0.50 and 1.60 for predicting no change"}}, "known_limit": "Against 12 measured cases on GaN and SiC, ten of this method's conduction edges were within about 0.8 eV, as often high as low. MgO's was about 3 eV too low, and that of an oxide of Al and Ti 1.5 eV too high. So a change in the barrier for electrons between insulators was no better than predicting none.", "caveats": ["By our own rule, a cell is partly crystallised if its cations' strongest Bragg peak is over half a perfect crystal's. Glassy ones have 0.15 to 0.4 of it, and some lie between.", "The hybrid's gaps of these glasses can miss those of real films by about 2 eV either way. Silica's is 9.9 eV against a measured 8.9 (Afanas'ev and Stesmans, 2000), and MgO's barriers on GaN are 2.3 eV for holes and 0.1 for electrons, against a measured 1.2 and 2.8 (Supardan and colleagues, 2019)."], "against_photoemission": "This very pair wasn't compared. In the check's ZrO₂ on GaN, the insulator's conduction edge over the channel's valence edge is 0.32 eV below one group's measured value, and the barrier for holes is 0.75 eV above one group's measured value. Nitrogen moves the valence edge, and this design may miss by another amount.", "quench_ps": 13.8, "partly_crystallised": false, "strongest_bragg_peak_of_the_cations": 0.295, "barriers_ev": {"electrons": 1.47, "holes": -0.098}, "r2scan_gap_at_one_k_point_ev": 1.747, "largest_force_left_ev_angstrom": 0.229, "structure_from_learned_potential": {"lattice_angstrom": [[9.567, 5.524, 0.0], [-9.567, 5.524, 0.0], [0.0, 0.0, 46.968]], "sites_fractional": [["Ga", 0.9962, 0.4965, 0.5972], ["Ga", 0.1604, 0.8305, 0.5982], ["Ga", 0.0056, 0.0015, 0.6024], ["Ga", 0.1643, 0.3279, 0.5987], ["Ga", 0.3299, 0.6633, 0.5971], ["Ga", 0.3366, 0.1648, 0.5951], ["Ga", 0.4957, 0.4982, 0.5965], ["Ga", 0.6647, 0.8317, 0.5962], ["Ga", 0.4934, 0.9929, 0.5935], ["Ga", 0.6668, 0.3375, 0.594], ["Ga", 0.8332, 0.6686, 0.599], ["Ga", 0.8266, 0.162, 0.5967], ["N", 0.1634, 0.6639, 0.5845], ["N", 0.3263, 0.9931, 0.5827], ["N", 0.1674, 0.1649, 0.5842], ["N", 0.3281, 0.4969, 0.5839], ["N", 0.4963, 0.8273, 0.5826], ["N", 0.4989, 0.3353, 0.5824], ["N", 0.6652, 0.6643, 0.5839], ["N", 0.8359, 0.9982, 0.5853], ["N", 0.6613, 0.1647, 0.5828], ["N", 0.8357, 0.5041, 0.5834], ["N", 0.9969, 0.8342, 0.5847], ["N", 0.9974, 0.3304, 0.5844], ["Ga", 0.1664, 0.6668, 0.5424], ["Ga", 0.3314, 0.9987, 0.5414], ["Ga", 0.1655, 0.1659, 0.5426], ["Ga", 0.3322, 0.4992, 0.5422], ["Ga", 0.4995, 0.8316, 0.5413], ["Ga", 0.4995, 0.3339, 0.5412], ["Ga", 0.6671, 0.6661, 0.5422], ["Ga", 0.8351, 0.9997, 0.5429], ["Ga", 0.6666, 0.1664, 0.5413], ["Ga", 0.8347, 0.5018, 0.5418], ["Ga", 0.9995, 0.8341, 0.543], ["Ga", 0.0003, 0.3334, 0.5424], ["N", 0.0, 0.5, 0.5285], ["N", 0.1667, 0.8333, 0.5285], ["N", 0.0, 0.0, 0.5285], ["N", 0.1667, 0.3333, 0.5285], ["N", 0.3333, 0.6667, 0.5285], ["N", 0.3333, 0.1667, 0.5285], ["N", 0.5, 0.5, 0.5285], ["N", 0.6667, 0.8333, 0.5285], ["N", 0.5, 0.0, 0.5285], ["N", 0.6667, 0.3333, 0.5285], ["N", 0.8333, 0.6667, 0.5285], ["N", 0.8333, 0.1667, 0.5285], ["Ga", 0.0, 0.5, 0.4868], ["Ga", 0.1667, 0.8333, 0.4868], ["Ga", 0.0, 0.0, 0.4868], ["Ga", 0.1667, 0.3333, 0.4868], ["Ga", 0.3333, 0.6667, 0.4868], ["Ga", 0.3333, 0.1667, 0.4868], ["Ga", 0.5, 0.5, 0.4868], ["Ga", 0.6667, 0.8333, 0.4868], ["Ga", 0.5, 0.0, 0.4868], ["Ga", 0.6667, 0.3333, 0.4868], ["Ga", 0.8333, 0.6667, 0.4868], ["Ga", 0.8333, 0.1667, 0.4868], ["N", 0.1667, 0.6667, 0.4732], ["N", 0.3333, 1.0, 0.4732], ["N", 0.1667, 0.1667, 0.4732], ["N", 0.3333, 0.5, 0.4732], ["N", 0.5, 0.8333, 0.4732], ["N", 0.5, 0.3333, 0.4732], ["N", 0.6667, 0.6667, 0.4732], ["N", 0.8333, 1.0, 0.4732], ["N", 0.6667, 0.1667, 0.4732], ["N", 0.8333, 0.5, 0.4732], ["N", 0.0, 0.8333, 0.4732], ["N", 1.0, 0.3333, 0.4732], ["Ga", 0.1667, 0.6667, 0.4315], ["Ga", 0.3333, 1.0, 0.4315], ["Ga", 0.1667, 0.1667, 0.4315], ["Ga", 0.3333, 0.5, 0.4315], ["Ga", 0.5, 0.8333, 0.4315], ["Ga", 0.5, 0.3333, 0.4315], ["Ga", 0.6667, 0.6667, 0.4315], ["Ga", 0.8333, 1.0, 0.4315], ["Ga", 0.6667, 0.1667, 0.4315], ["Ga", 0.8333, 0.5, 0.4315], ["Ga", 0.0, 0.8333, 0.4315], ["Ga", 1.0, 0.3333, 0.4315], ["N", 0.0, 0.5, 0.4179], ["N", 0.1667, 0.8333, 0.4179], ["N", 0.0, 0.0, 0.4179], ["N", 0.1667, 0.3333, 0.4179], ["N", 0.3333, 0.6667, 0.4179], ["N", 0.3333, 0.1667, 0.4179], ["N", 0.5, 0.5, 0.4179], ["N", 0.6667, 0.8333, 0.4179], ["N", 0.5, 0.0, 0.4179], ["N", 0.6667, 0.3333, 0.4179], ["N", 0.8333, 0.6667, 0.4179], ["N", 0.8333, 0.1667, 0.4179], ["Ga", 0.0, 0.5, 0.3762], ["Ga", 0.1667, 0.8333, 0.3762], ["Ga", 0.0, 0.0, 0.3762], ["Ga", 0.1667, 0.3333, 0.3762], ["Ga", 0.3333, 0.6667, 0.3762], ["Ga", 0.3333, 0.1667, 0.3762], ["Ga", 0.5, 0.5, 0.3762], ["Ga", 0.6667, 0.8333, 0.3762], ["Ga", 0.5, 0.0, 0.3762], ["Ga", 0.6667, 0.3333, 0.3762], ["Ga", 0.8333, 0.6667, 0.3762], ["Ga", 0.8333, 0.1667, 0.3762], ["N", 0.1667, 0.6667, 0.3626], ["N", 0.3333, 1.0, 0.3626], ["N", 0.1667, 0.1667, 0.3626], ["N", 0.3333, 0.5, 0.3626], ["N", 0.5, 0.8333, 0.3626], ["N", 0.5, 0.3333, 0.3626], ["N", 0.6667, 0.6667, 0.3626], ["N", 0.8333, 1.0, 0.3626], ["N", 0.6667, 0.1667, 0.3626], ["N", 0.8333, 0.5, 0.3626], ["N", 0.0, 0.8333, 0.3626], ["N", 1.0, 0.3333, 0.3626], ["H", 0.3333, 1.0, 0.3408], ["H", 0.1667, 0.1667, 0.3408], ["H", 0.3333, 0.5, 0.3408], ["H", 0.5, 0.8333, 0.3408], ["H", 0.6667, 0.6667, 0.3408], ["H", 0.6667, 0.1667, 0.3408], ["H", 0.8333, 0.5, 0.3408], ["H", 0.0, 0.8333, 0.3408], ["H", 1.0, 0.3333, 0.3408], ["Ga", 0.0081, 0.5149, 0.996], ["Ga", 0.1679, 0.839, 0.0017], ["Ga", 0.9978, 0.0026, 0.0002], ["Ga", 0.1651, 0.3355, 0.0065], ["Ga", 0.3372, 0.6771, 0.9993], ["Ga", 0.3382, 0.1729, 0.9959], ["Ga", 0.5036, 0.5028, 0.007], ["Ga", 0.6635, 0.8401, 0.9979], ["Ga", 0.5004, 0.0084, 0.0009], ["Ga", 0.677, 0.3408, 0.0], ["Ga", 0.8335, 0.6715, 0.9987], ["Ga", 0.8297, 0.1679, 0.9974], ["N", 0.1709, 0.6727, 0.0141], ["N", 0.3336, 0.009, 0.0139], ["N", 0.17, 0.1704, 0.013], ["N", 0.3346, 0.5045, 0.0127], ["N", 0.5008, 0.8399, 0.014], ["N", 0.5022, 0.3351, 0.0134], ["N", 0.6665, 0.6738, 0.0131], ["N", 0.8323, 0.0031, 0.013], ["N", 0.6709, 0.1723, 0.0142], ["N", 0.841, 0.5095, 0.0138], ["N", 0.9986, 0.8374, 0.0136], ["N", 0.9989, 0.3395, 0.0112], ["Ga", 0.1663, 0.6667, 0.0551], ["Ga", 0.3337, 0.0011, 0.0551], ["Ga", 0.1678, 0.165, 0.0554], ["Ga", 0.3335, 0.5022, 0.0566], ["Ga", 0.5006, 0.8346, 0.0551], ["Ga", 0.5001, 0.3308, 0.0556], ["Ga", 0.6694, 0.6702, 0.0556], ["Ga", 0.8329, 0.0005, 0.0546], ["Ga", 0.6674, 0.1672, 0.0552], ["Ga", 0.835, 0.5017, 0.0547], ["Ga", 0.9996, 0.8334, 0.0552], ["Ga", 0.9966, 0.3341, 0.0549], ["N", 0.0, 0.5, 0.0689], ["N", 0.1667, 0.8333, 0.0689], ["N", 0.0, 0.0, 0.0689], ["N", 0.1667, 0.3333, 0.0689], ["N", 0.3333, 0.6667, 0.0689], ["N", 0.3333, 0.1667, 0.0689], ["N", 0.5, 0.5, 0.0689], ["N", 0.6667, 0.8333, 0.0689], ["N", 0.5, 0.0, 0.0689], ["N", 0.6667, 0.3333, 0.0689], ["N", 0.8333, 0.6667, 0.0689], ["N", 0.8333, 0.1667, 0.0689], ["Ga", 0.0, 0.5, 0.1106], ["Ga", 0.1667, 0.8333, 0.1106], ["Ga", 0.0, 0.0, 0.1106], ["Ga", 0.1667, 0.3333, 0.1106], ["Ga", 0.3333, 0.6667, 0.1106], ["Ga", 0.3333, 0.1667, 0.1106], ["Ga", 0.5, 0.5, 0.1106], ["Ga", 0.6667, 0.8333, 0.1106], ["Ga", 0.5, 0.0, 0.1106], ["Ga", 0.6667, 0.3333, 0.1106], ["Ga", 0.8333, 0.6667, 0.1106], ["Ga", 0.8333, 0.1667, 0.1106], ["N", 0.1667, 0.6667, 0.1242], ["N", 0.3333, 1.0, 0.1242], ["N", 0.1667, 0.1667, 0.1242], ["N", 0.3333, 0.5, 0.1242], ["N", 0.5, 0.8333, 0.1242], ["N", 0.5, 0.3333, 0.1242], ["N", 0.6667, 0.6667, 0.1242], ["N", 0.8333, 1.0, 0.1242], ["N", 0.6667, 0.1667, 0.1242], ["N", 0.8333, 0.5, 0.1242], ["N", 0.0, 0.8333, 0.1242], ["N", 1.0, 0.3333, 0.1242], ["Ga", 0.1667, 0.6667, 0.1659], ["Ga", 0.3333, 1.0, 0.1659], ["Ga", 0.1667, 0.1667, 0.1659], ["Ga", 0.3333, 0.5, 0.1659], ["Ga", 0.5, 0.8333, 0.1659], ["Ga", 0.5, 0.3333, 0.1659], ["Ga", 0.6667, 0.6667, 0.1659], ["Ga", 0.8333, 1.0, 0.1659], ["Ga", 0.6667, 0.1667, 0.1659], ["Ga", 0.8333, 0.5, 0.1659], ["Ga", 0.0, 0.8333, 0.1659], ["Ga", 1.0, 0.3333, 0.1659], ["N", 0.0, 0.5, 0.1795], ["N", 0.1667, 0.8333, 0.1795], ["N", 0.0, 0.0, 0.1795], ["N", 0.1667, 0.3333, 0.1795], ["N", 0.3333, 0.6667, 0.1795], ["N", 0.3333, 0.1667, 0.1795], ["N", 0.5, 0.5, 0.1795], ["N", 0.6667, 0.8333, 0.1795], ["N", 0.5, 0.0, 0.1795], ["N", 0.6667, 0.3333, 0.1795], ["N", 0.8333, 0.6667, 0.1795], ["N", 0.8333, 0.1667, 0.1795], ["Ga", 0.0, 0.5, 0.2212], ["Ga", 0.1667, 0.8333, 0.2212], ["Ga", 0.0, 0.0, 0.2212], ["Ga", 0.1667, 0.3333, 0.2212], ["Ga", 0.3333, 0.6667, 0.2212], ["Ga", 0.3333, 0.1667, 0.2212], ["Ga", 0.5, 0.5, 0.2212], ["Ga", 0.6667, 0.8333, 0.2212], ["Ga", 0.5, 0.0, 0.2212], ["Ga", 0.6667, 0.3333, 0.2212], ["Ga", 0.8333, 0.6667, 0.2212], ["Ga", 0.8333, 0.1667, 0.2212], ["N", 0.1667, 0.6667, 0.2348], ["N", 0.3333, 1.0, 0.2348], ["N", 0.1667, 0.1667, 0.2348], ["N", 0.3333, 0.5, 0.2348], ["N", 0.5, 0.8333, 0.2348], ["N", 0.5, 0.3333, 0.2348], ["N", 0.6667, 0.6667, 0.2348], ["N", 0.8333, 1.0, 0.2348], ["N", 0.6667, 0.1667, 0.2348], ["N", 0.8333, 0.5, 0.2348], ["N", 0.0, 0.8333, 0.2348], ["N", 1.0, 0.3333, 0.2348], ["H", 0.3333, 1.0, 0.2565], ["H", 0.1667, 0.1667, 0.2565], ["H", 0.3333, 0.5, 0.2565], ["H", 0.5, 0.8333, 0.2565], ["H", 0.6667, 0.6667, 0.2565], ["H", 0.6667, 0.1667, 0.2565], ["H", 0.8333, 0.5, 0.2565], ["H", 0.0, 0.8333, 0.2565], ["H", 1.0, 0.3333, 0.2565], ["O", 0.4424, 0.8465, 0.908], ["O", 0.0777, 0.0586, 0.9075], ["O", 0.65, 0.4995, 0.6874], ["Zr", 0.2897, 0.7708, 0.7695], ["Ba", 0.8455, 0.7471, 0.8103], ["Zr", 0.1751, 0.0128, 0.938], ["N", 0.1883, 0.8349, 0.7407], ["N", 0.984, 0.6466, 0.687], ["Zr", 0.1182, 0.9934, 0.7496], ["O", 0.9631, 0.2264, 0.6975], ["N", 0.6635, 0.2094, 0.7928], ["N", 0.6436, 0.3005, 0.7385], ["Zr", 0.0826, 0.3827, 0.7264], ["Zr", 0.8028, 0.8767, 0.7268], ["N", 0.4628, 0.1714, 0.6882], ["O", 0.3579, 0.1847, 0.7999], ["O", 0.4858, 0.9765, 0.6329], ["Zr", 0.4669, 0.6133, 0.7625], ["O", 0.3085, 0.6216, 0.7444], ["N", 0.3423, 0.1858, 0.9549], ["O", 0.7808, 0.0416, 0.8019], ["O", 0.6095, 0.4358, 0.9093], ["O", 0.9442, 0.3529, 0.7974], ["N", 0.1505, 0.2941, 0.7553], ["Zr", 0.7432, 0.4891, 0.8725], ["O", 0.1832, 0.9891, 0.6884], ["O", 0.8375, 0.4046, 0.904], ["Ba", 0.1809, 0.2296, 0.8665], ["Zr", 0.1514, 0.6673, 0.6632], ["Zr", 0.4828, 0.1407, 0.7725], ["O", 0.4807, 0.506, 0.6363], ["O", 0.81, 0.1673, 0.6356], ["O", 0.9152, 0.2918, 0.8536], ["Zr", 0.8552, 0.5302, 0.9393], ["N", 0.0355, 0.5597, 0.9567], ["O", 0.8245, 0.1441, 0.9584], ["Zr", 0.6396, 0.9497, 0.7703], ["Zr", 0.4988, 0.8406, 0.662], ["Zr", 0.3176, 0.4788, 0.6637], ["N", 0.9683, 0.8466, 0.7217], ["O", 0.1378, 0.63, 0.8997], ["O", 0.898, 0.6741, 0.9029], ["Zr", 0.6029, 0.9749, 0.9346], ["Zr", 0.9891, 0.677, 0.7321], ["Ba", 0.6886, 0.7151, 0.917], ["N", 0.496, 0.9961, 0.7436], ["O", 0.1, 0.9345, 0.7893], ["O", 0.1544, 0.4885, 0.6848], ["O", 0.8139, 0.6701, 0.96], ["O", 0.4524, 0.4272, 0.7498], ["N", 0.1599, 0.3199, 0.6396], ["O", 0.2269, 0.9036, 0.9078], ["O", 0.6745, 0.3515, 0.6333], ["Zr", 0.2408, 0.1514, 0.6617], ["Zr", 0.6504, 0.6606, 0.6599], ["O", 0.3415, 0.1054, 0.8588], ["O", 0.2668, 0.8378, 0.8518], ["Zr", 0.7201, 0.1848, 0.8342], ["O", 0.9441, 0.0197, 0.7569], ["O", 0.6676, 0.3179, 0.8484], ["O", 0.7907, 0.8277, 0.6833], ["O", 0.5976, 0.0237, 0.6829], ["Zr", 0.9851, 0.8453, 0.6707], ["Zr", 0.0118, 0.4227, 0.8892], ["O", 0.697, 0.6239, 0.8563], ["Zr", 0.9417, 0.1089, 0.9294], ["Zr", 0.7044, 0.1675, 0.7163], ["Zr", 0.811, 0.4958, 0.6641], ["Zr", 0.9743, 0.2965, 0.6585], ["O", 0.3418, 0.6847, 0.9607], ["O", 0.5063, 0.0325, 0.9624], ["O", 0.3999, 0.512, 0.8004], ["O", 0.1246, 0.2267, 0.8113], ["Zr", 0.8138, 0.3832, 0.7682], ["Zr", 0.3551, 0.9779, 0.7116], ["O", 0.1833, 0.4873, 0.856], ["O", 0.4867, 0.6673, 0.6824], ["O", 0.3195, 0.6616, 0.6381], ["O", 0.6432, 0.8464, 0.9593], ["Zr", 0.241, 0.9813, 0.8247], ["O", 0.8699, 0.2467, 0.7473], ["N", 0.0491, 0.011, 0.6422], ["O", 0.3618, 0.9503, 0.7951], ["O", 0.4723, 0.7847, 0.7877], ["O", 0.0546, 0.8882, 0.8467], ["O", 0.3271, 0.3345, 0.6887], ["O", 0.769, 0.9909, 0.9088], ["O", 0.7221, 0.0016, 0.7291], ["Zr", 0.2226, 0.7275, 0.9372], ["O", 0.566, 0.0073, 0.8516], ["O", 0.857, 0.5861, 0.7675], ["N", 0.6966, 0.3583, 0.961], ["O", 0.0075, 0.502, 0.74], ["O", 0.3227, 0.8146, 0.6848], ["Zr", 0.5013, 0.3368, 0.7153], ["O", 0.9864, 0.4857, 0.6391], ["Zr", 0.5406, 0.2632, 0.9344], ["Zr", 0.4187, 0.9941, 0.8801], ["Zr", 0.5725, 0.1651, 0.6545], ["O", 0.0569, 0.2946, 0.91], ["O", 0.0131, 0.019, 0.9608], ["Zr", 0.974, 0.1876, 0.7828], ["O", 0.7711, 0.3018, 0.6805], ["O", 0.6322, 0.8115, 0.6355], ["O", 0.1734, 0.8542, 0.9623], ["O", 0.3815, 0.1656, 0.6336], ["O", 0.5615, 0.1269, 0.9089], ["O", 0.3308, 0.1367, 0.7394], ["O", 0.1741, 0.6492, 0.8004], ["Ba", 0.4244, 0.7166, 0.8427], ["Zr", 0.0675, 0.7558, 0.8757], ["N", 0.822, 0.6647, 0.6401], ["Zr", 0.0552, 0.4965, 0.8276], ["Zr", 0.2989, 0.3181, 0.7856], ["N", 0.6668, 0.7708, 0.7581], ["O", 0.1364, 0.8006, 0.6375], ["N", 0.9563, 0.5722, 0.8519]]}, "structure_after_r2scan": {"lattice_angstrom": [[9.567, 5.524, 0.0], [-9.567, 5.524, 0.0], [0.0, 0.0, 46.968]], "sites_fractional": [["Ga", 0.9974, 0.4941, 0.5978], ["Ga", 0.1605, 0.8281, 0.5982], ["Ga", 0.0029, 0.9973, 0.6016], ["Ga", 0.1649, 0.3254, 0.5987], ["Ga", 0.3308, 0.6608, 0.5973], ["Ga", 0.3372, 0.163, 0.5952], ["Ga", 0.4974, 0.4968, 0.5967], ["Ga", 0.6653, 0.8284, 0.5967], ["Ga", 0.4941, 0.9903, 0.5944], ["Ga", 0.6668, 0.3347, 0.5946], ["Ga", 0.8339, 0.6656, 0.5997], ["Ga", 0.828, 0.1606, 0.5969], ["N", 0.1642, 0.6618, 0.5845], ["N", 0.328, 0.9909, 0.583], ["N", 0.1671, 0.1619, 0.5839], ["N", 0.3294, 0.4947, 0.5838], ["N", 0.4974, 0.8253, 0.5829], ["N", 0.5005, 0.3337, 0.5825], ["N", 0.6667, 0.6623, 0.5839], ["N", 0.8344, 0.9962, 0.585], ["N", 0.6617, 0.1624, 0.5831], ["N", 0.8361, 0.501, 0.5837], ["N", 0.997, 0.8308, 0.5844], ["N", 0.9981, 0.3284, 0.5844], ["Ga", 0.1663, 0.6663, 0.5426], ["Ga", 0.3317, 0.9982, 0.5417], ["Ga", 0.1656, 0.1657, 0.5426], ["Ga", 0.3324, 0.499, 0.5423], ["Ga", 0.4997, 0.8316, 0.5416], ["Ga", 0.4999, 0.3339, 0.5414], ["Ga", 0.6674, 0.666, 0.5424], ["Ga", 0.8346, 0.9994, 0.5429], ["Ga", 0.6665, 0.1663, 0.5417], ["Ga", 0.8347, 0.5017, 0.5422], ["Ga", 0.9993, 0.8335, 0.543], ["Ga", 0.0004, 0.3332, 0.5426], ["N", 0.0, 0.5, 0.5285], ["N", 0.1667, 0.8333, 0.5285], ["N", 0.0, 0.0, 0.5285], ["N", 0.1667, 0.3333, 0.5285], ["N", 0.3333, 0.6667, 0.5285], ["N", 0.3333, 0.1667, 0.5285], ["N", 0.5, 0.5, 0.5285], ["N", 0.6667, 0.8333, 0.5285], ["N", 0.5, 0.0, 0.5285], ["N", 0.6667, 0.3333, 0.5285], ["N", 0.8333, 0.6667, 0.5285], ["N", 0.8333, 0.1667, 0.5285], ["Ga", 0.0, 0.5, 0.4868], ["Ga", 0.1667, 0.8333, 0.4868], ["Ga", 0.0, 0.0, 0.4868], ["Ga", 0.1667, 0.3333, 0.4868], ["Ga", 0.3333, 0.6667, 0.4868], ["Ga", 0.3333, 0.1667, 0.4868], ["Ga", 0.5, 0.5, 0.4868], ["Ga", 0.6667, 0.8333, 0.4868], ["Ga", 0.5, 0.0, 0.4868], ["Ga", 0.6667, 0.3333, 0.4868], ["Ga", 0.8333, 0.6667, 0.4868], ["Ga", 0.8333, 0.1667, 0.4868], ["N", 0.1667, 0.6667, 0.4732], ["N", 0.3333, 1.0, 0.4732], ["N", 0.1667, 0.1667, 0.4732], ["N", 0.3333, 0.5, 0.4732], ["N", 0.5, 0.8333, 0.4732], ["N", 0.5, 0.3333, 0.4732], ["N", 0.6667, 0.6667, 0.4732], ["N", 0.8333, 1.0, 0.4732], ["N", 0.6667, 0.1667, 0.4732], ["N", 0.8333, 0.5, 0.4732], ["N", 0.0, 0.8333, 0.4732], ["N", 1.0, 0.3333, 0.4732], ["Ga", 0.1667, 0.6667, 0.4315], ["Ga", 0.3333, 1.0, 0.4315], ["Ga", 0.1667, 0.1667, 0.4315], ["Ga", 0.3333, 0.5, 0.4315], ["Ga", 0.5, 0.8333, 0.4315], ["Ga", 0.5, 0.3333, 0.4315], ["Ga", 0.6667, 0.6667, 0.4315], ["Ga", 0.8333, 1.0, 0.4315], ["Ga", 0.6667, 0.1667, 0.4315], ["Ga", 0.8333, 0.5, 0.4315], ["Ga", 0.0, 0.8333, 0.4315], ["Ga", 1.0, 0.3333, 0.4315], ["N", 0.0, 0.5, 0.4179], ["N", 0.1667, 0.8333, 0.4179], ["N", 0.0, 0.0, 0.4179], ["N", 0.1667, 0.3333, 0.4179], ["N", 0.3333, 0.6667, 0.4179], ["N", 0.3333, 0.1667, 0.4179], ["N", 0.5, 0.5, 0.4179], ["N", 0.6667, 0.8333, 0.4179], ["N", 0.5, 0.0, 0.4179], ["N", 0.6667, 0.3333, 0.4179], ["N", 0.8333, 0.6667, 0.4179], ["N", 0.8333, 0.1667, 0.4179], ["Ga", 0.0, 0.5, 0.3762], ["Ga", 0.1667, 0.8333, 0.3762], ["Ga", 0.0, 0.0, 0.3762], ["Ga", 0.1667, 0.3333, 0.3762], ["Ga", 0.3333, 0.6667, 0.3762], ["Ga", 0.3333, 0.1667, 0.3762], ["Ga", 0.5, 0.5, 0.3762], ["Ga", 0.6667, 0.8333, 0.3762], ["Ga", 0.5, 0.0, 0.3762], ["Ga", 0.6667, 0.3333, 0.3762], ["Ga", 0.8333, 0.6667, 0.3762], ["Ga", 0.8333, 0.1667, 0.3762], ["N", 0.1667, 0.6667, 0.3626], ["N", 0.3333, 1.0, 0.3626], ["N", 0.1667, 0.1667, 0.3626], ["N", 0.3333, 0.5, 0.3626], ["N", 0.5, 0.8333, 0.3626], ["N", 0.5, 0.3333, 0.3626], ["N", 0.6667, 0.6667, 0.3626], ["N", 0.8333, 1.0, 0.3626], ["N", 0.6667, 0.1667, 0.3626], ["N", 0.8333, 0.5, 0.3626], ["N", 0.0, 0.8333, 0.3626], ["N", 1.0, 0.3333, 0.3626], ["H", 0.3333, 1.0, 0.3408], ["H", 0.1667, 0.1667, 0.3408], ["H", 0.3333, 0.5, 0.3408], ["H", 0.5, 0.8333, 0.3408], ["H", 0.6667, 0.6667, 0.3408], ["H", 0.6667, 0.1667, 0.3408], ["H", 0.8333, 0.5, 0.3408], ["H", 0.0, 0.8333, 0.3408], ["H", 1.0, 0.3333, 0.3408], ["Ga", 0.0083, 0.5125, 0.9964], ["Ga", 0.1684, 0.8364, 0.0015], ["Ga", 0.9984, 0.0008, 0.0005], ["Ga", 0.1658, 0.3345, 0.0064], ["Ga", 0.3375, 0.6762, 0.9995], ["Ga", 0.3372, 0.1698, 0.9955], ["Ga", 0.504, 0.5017, 0.0066], ["Ga", 0.6644, 0.838, 0.9977], ["Ga", 0.5016, 0.007, 0.0006], ["Ga", 0.6764, 0.3384, 0.0], ["Ga", 0.8341, 0.6691, 0.9982], ["Ga", 0.8306, 0.1662, 0.9978], ["N", 0.1715, 0.6715, 0.0144], ["N", 0.3342, 0.0068, 0.0137], ["N", 0.1707, 0.1694, 0.0131], ["N", 0.3353, 0.5037, 0.0131], ["N", 0.5022, 0.839, 0.014], ["N", 0.5013, 0.3333, 0.0132], ["N", 0.6676, 0.6722, 0.0131], ["N", 0.8328, 0.001, 0.0133], ["N", 0.6712, 0.1704, 0.0144], ["N", 0.8405, 0.5076, 0.0138], ["N", 0.9994, 0.8352, 0.0136], ["N", 0.9996, 0.3376, 0.012], ["Ga", 0.1664, 0.6669, 0.0551], ["Ga", 0.3338, 0.0009, 0.0548], ["Ga", 0.1677, 0.1649, 0.0553], ["Ga", 0.3336, 0.5022, 0.0564], ["Ga", 0.5008, 0.8348, 0.0549], ["Ga", 0.4999, 0.3305, 0.0553], ["Ga", 0.6696, 0.6702, 0.0553], ["Ga", 0.8327, 0.0001, 0.0546], ["Ga", 0.6674, 0.1668, 0.0551], ["Ga", 0.8349, 0.5015, 0.0546], ["Ga", 0.9996, 0.8328, 0.0549], ["Ga", 0.9967, 0.334, 0.0548], ["N", 0.0, 0.5, 0.0689], ["N", 0.1667, 0.8333, 0.0689], ["N", 0.0, 0.0, 0.0689], ["N", 0.1667, 0.3333, 0.0689], ["N", 0.3333, 0.6667, 0.0689], ["N", 0.3333, 0.1667, 0.0689], ["N", 0.5, 0.5, 0.0689], ["N", 0.6667, 0.8333, 0.0689], ["N", 0.5, 0.0, 0.0689], ["N", 0.6667, 0.3333, 0.0689], ["N", 0.8333, 0.6667, 0.0689], ["N", 0.8333, 0.1667, 0.0689], ["Ga", 0.0, 0.5, 0.1106], ["Ga", 0.1667, 0.8333, 0.1106], ["Ga", 0.0, 0.0, 0.1106], ["Ga", 0.1667, 0.3333, 0.1106], ["Ga", 0.3333, 0.6667, 0.1106], ["Ga", 0.3333, 0.1667, 0.1106], ["Ga", 0.5, 0.5, 0.1106], ["Ga", 0.6667, 0.8333, 0.1106], ["Ga", 0.5, 0.0, 0.1106], ["Ga", 0.6667, 0.3333, 0.1106], ["Ga", 0.8333, 0.6667, 0.1106], ["Ga", 0.8333, 0.1667, 0.1106], ["N", 0.1667, 0.6667, 0.1242], ["N", 0.3333, 1.0, 0.1242], ["N", 0.1667, 0.1667, 0.1242], ["N", 0.3333, 0.5, 0.1242], ["N", 0.5, 0.8333, 0.1242], ["N", 0.5, 0.3333, 0.1242], ["N", 0.6667, 0.6667, 0.1242], ["N", 0.8333, 1.0, 0.1242], ["N", 0.6667, 0.1667, 0.1242], ["N", 0.8333, 0.5, 0.1242], ["N", 0.0, 0.8333, 0.1242], ["N", 1.0, 0.3333, 0.1242], ["Ga", 0.1667, 0.6667, 0.1659], ["Ga", 0.3333, 1.0, 0.1659], ["Ga", 0.1667, 0.1667, 0.1659], ["Ga", 0.3333, 0.5, 0.1659], ["Ga", 0.5, 0.8333, 0.1659], ["Ga", 0.5, 0.3333, 0.1659], ["Ga", 0.6667, 0.6667, 0.1659], ["Ga", 0.8333, 1.0, 0.1659], ["Ga", 0.6667, 0.1667, 0.1659], ["Ga", 0.8333, 0.5, 0.1659], ["Ga", 0.0, 0.8333, 0.1659], ["Ga", 1.0, 0.3333, 0.1659], ["N", 0.0, 0.5, 0.1795], ["N", 0.1667, 0.8333, 0.1795], ["N", 0.0, 0.0, 0.1795], ["N", 0.1667, 0.3333, 0.1795], ["N", 0.3333, 0.6667, 0.1795], ["N", 0.3333, 0.1667, 0.1795], ["N", 0.5, 0.5, 0.1795], ["N", 0.6667, 0.8333, 0.1795], ["N", 0.5, 0.0, 0.1795], ["N", 0.6667, 0.3333, 0.1795], ["N", 0.8333, 0.6667, 0.1795], ["N", 0.8333, 0.1667, 0.1795], ["Ga", 0.0, 0.5, 0.2212], ["Ga", 0.1667, 0.8333, 0.2212], ["Ga", 0.0, 0.0, 0.2212], ["Ga", 0.1667, 0.3333, 0.2212], ["Ga", 0.3333, 0.6667, 0.2212], ["Ga", 0.3333, 0.1667, 0.2212], ["Ga", 0.5, 0.5, 0.2212], ["Ga", 0.6667, 0.8333, 0.2212], ["Ga", 0.5, 0.0, 0.2212], ["Ga", 0.6667, 0.3333, 0.2212], ["Ga", 0.8333, 0.6667, 0.2212], ["Ga", 0.8333, 0.1667, 0.2212], ["N", 0.1667, 0.6667, 0.2348], ["N", 0.3333, 1.0, 0.2348], ["N", 0.1667, 0.1667, 0.2348], ["N", 0.3333, 0.5, 0.2348], ["N", 0.5, 0.8333, 0.2348], ["N", 0.5, 0.3333, 0.2348], ["N", 0.6667, 0.6667, 0.2348], ["N", 0.8333, 1.0, 0.2348], ["N", 0.6667, 0.1667, 0.2348], ["N", 0.8333, 0.5, 0.2348], ["N", 0.0, 0.8333, 0.2348], ["N", 1.0, 0.3333, 0.2348], ["H", 0.3333, 1.0, 0.2565], ["H", 0.1667, 0.1667, 0.2565], ["H", 0.3333, 0.5, 0.2565], ["H", 0.5, 0.8333, 0.2565], ["H", 0.6667, 0.6667, 0.2565], ["H", 0.6667, 0.1667, 0.2565], ["H", 0.8333, 0.5, 0.2565], ["H", 0.0, 0.8333, 0.2565], ["H", 1.0, 0.3333, 0.2565], ["O", 0.4325, 0.8305, 0.9089], ["O", 0.0598, 0.0312, 0.9076], ["O", 0.6563, 0.4915, 0.6873], ["Zr", 0.2589, 0.7208, 0.7672], ["Ba", 0.8366, 0.7424, 0.8096], ["Zr", 0.1704, 0.9998, 0.9375], ["N", 0.1953, 0.8322, 0.74], ["N", 0.9897, 0.6405, 0.6877], ["Zr", 0.1314, 0.9768, 0.7554], ["O", 0.993, 0.2261, 0.6977], ["N", 0.6413, 0.2159, 0.7945], ["N", 0.6326, 0.2901, 0.7398], ["Zr", 0.0959, 0.4071, 0.7269], ["Zr", 0.8232, 0.8992, 0.7268], ["N", 0.5069, 0.1599, 0.6899], ["O", 0.2975, 0.1303, 0.7911], ["O", 0.4979, 0.9732, 0.6338], ["Zr", 0.4699, 0.5963, 0.7584], ["O", 0.3059, 0.5918, 0.7395], ["N", 0.3394, 0.1753, 0.9546], ["O", 0.7551, 0.0292, 0.8011], ["O", 0.6054, 0.4194, 0.9093], ["O", 0.915, 0.3263, 0.7971], ["N", 0.135, 0.2899, 0.7537], ["Zr", 0.7371, 0.4678, 0.8726], ["O", 0.1947, 0.9881, 0.6839], ["O", 0.8355, 0.3889, 0.9047], ["Ba", 0.1396, 0.1803, 0.8625], ["Zr", 0.1579, 0.6643, 0.6624], ["Zr", 0.4714, 0.1228, 0.7706], ["O", 0.4878, 0.5049, 0.6362], ["O", 0.8111, 0.1656, 0.6359], ["O", 0.9048, 0.2652, 0.8537], ["Zr", 0.854, 0.5178, 0.9393], ["N", 0.034, 0.5517, 0.9573], ["O", 0.8303, 0.1414, 0.9593], ["Zr", 0.6153, 0.9279, 0.7696], ["Zr", 0.5101, 0.8349, 0.6628], ["Zr", 0.3243, 0.4751, 0.6632], ["N", 0.9822, 0.8563, 0.7225], ["O", 0.1322, 0.6112, 0.9001], ["O", 0.8947, 0.6576, 0.9027], ["Zr", 0.5946, 0.9593, 0.9339], ["Zr", 0.9857, 0.6765, 0.7317], ["Ba", 0.6923, 0.7054, 0.9149], ["N", 0.5084, 0.9934, 0.7404], ["O", 0.0864, 0.8591, 0.7901], ["O", 0.1589, 0.4872, 0.6835], ["O", 0.8141, 0.6614, 0.9597], ["O", 0.4412, 0.4045, 0.7478], ["N", 0.1641, 0.3134, 0.6394], ["O", 0.2206, 0.8896, 0.9072], ["O", 0.68, 0.3429, 0.6339], ["Zr", 0.2258, 0.1486, 0.6584], ["Zr", 0.657, 0.6539, 0.6614], ["O", 0.3345, 0.0809, 0.8548], ["O", 0.2616, 0.8133, 0.8523], ["Zr", 0.7118, 0.1668, 0.8329], ["O", 0.9552, 0.9925, 0.7651], ["O", 0.6546, 0.2898, 0.8515], ["O", 0.7966, 0.8223, 0.6848], ["O", 0.6392, 0.0104, 0.6833], ["Zr", 0.9906, 0.8418, 0.67], ["Zr", 0.0074, 0.4038, 0.8886], ["O", 0.6963, 0.6069, 0.8565], ["Zr", 0.9367, 0.0966, 0.93], ["Zr", 0.6966, 0.1616, 0.7177], ["Zr", 0.8173, 0.4899, 0.6642], ["Zr", 0.9805, 0.2895, 0.6604], ["O", 0.3419, 0.6823, 0.9611], ["O", 0.51, 0.03, 0.9622], ["O", 0.4009, 0.4942, 0.7976], ["O", 0.0996, 0.2165, 0.8078], ["Zr", 0.7953, 0.3802, 0.7692], ["Zr", 0.3492, 0.9687, 0.7096], ["O", 0.1733, 0.4586, 0.8558], ["O", 0.49, 0.6576, 0.6827], ["O", 0.323, 0.6547, 0.6377], ["O", 0.6438, 0.8384, 0.9592], ["Zr", 0.234, 0.9401, 0.823], ["O", 0.8837, 0.3033, 0.7408], ["N", 0.0338, 0.9999, 0.6413], ["O", 0.3684, 0.9278, 0.7925], ["O", 0.4511, 0.7463, 0.7834], ["O", 0.0499, 0.8682, 0.8469], ["O", 0.3362, 0.3263, 0.6862], ["O", 0.7624, 0.9813, 0.9091], ["O", 0.7785, 0.0505, 0.7411], ["Zr", 0.2211, 0.7179, 0.9364], ["O", 0.5595, 0.9879, 0.8509], ["O", 0.8372, 0.5789, 0.7647], ["N", 0.6932, 0.3504, 0.9612], ["O", 0.0654, 0.5558, 0.7492], ["O", 0.332, 0.8094, 0.6838], ["Zr", 0.4982, 0.3197, 0.7135], ["O", 0.9921, 0.4836, 0.6389], ["Zr", 0.5373, 0.2477, 0.9347], ["Zr", 0.416, 0.9811, 0.8785], ["Zr", 0.6117, 0.1589, 0.6547], ["O", 0.0533, 0.2765, 0.9096], ["O", 0.0157, 0.0134, 0.9615], ["Zr", 0.9504, 0.1707, 0.7775], ["O", 0.7954, 0.3019, 0.6812], ["O", 0.6389, 0.8036, 0.6358], ["O", 0.1742, 0.8467, 0.9622], ["O", 0.3719, 0.1638, 0.6335], ["O", 0.5528, 0.1093, 0.9085], ["O", 0.3299, 0.1231, 0.7352], ["O", 0.1811, 0.6255, 0.804], ["Ba", 0.4063, 0.6874, 0.8388], ["Zr", 0.0615, 0.7345, 0.8753], ["N", 0.8272, 0.6597, 0.6407], ["Zr", 0.0422, 0.4628, 0.8273], ["Zr", 0.2773, 0.3036, 0.7832], ["N", 0.6611, 0.7721, 0.7519], ["O", 0.1366, 0.7959, 0.6372], ["N", 0.9521, 0.5462, 0.8525]]}, "definitions": "The barrier for holes is the channel's valence edge less the insulator's, and that for electrons is the insulator's conduction edge less the channel's. By our own rule, the glass's valence edge passes over one filled level for every 20 anions, which in oxides usually puts it 0.2 to 0.7 eV under the highest, and with nitrogen can put it further. Its conduction edge passes over up to as many empty levels that are spread over fewer than ten atoms.", "run_times": ["r²SCAN and HSE06 on the channel's crystal (4 atoms): 11 s on 16 vCPUs (Intel Xeon).", "melt, quench and vibrations of the glass with PET-MAD, 6 runs (101 atoms): 837 to 1,061 s each on 4 vCPUs (Intel Xeon).", "r²SCAN relaxation of the glass in the DFT code, 6 runs (101 atoms): 214 to 710 s each on 16 vCPUs (Intel Xeon).", "levels of the glass in the DFT code, once with HSE06 and twice with dielectric-dependent PBE0, 6 runs (101 atoms): 365 to 1,141 s each on 16 vCPUs (Intel Xeon).", "melt and quench of the insulator on the channel with PET-MAD, 10 runs (285 atoms): 1,297 to 2,014 s each on 16 vCPUs (AMD EPYC).", "r²SCAN relaxation of the stack in the DFT code, 10 runs (375 atoms): 410 to 1,495 s each on 16 vCPUs (Intel Xeon)."]}